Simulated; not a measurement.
{"formula": "C8H20AgBiI5N", "space_group": "P-1", "property": "effective masses", "method": {"name": "r²SCAN+rVV10 without spin–orbit coupling or phonons, as the bare bands' conductivity masses, averaged over each edge's carriers at 300 K", "program": "The DFT code and BoltzTraP2 26.3.1"}, "notes": ["A carrier's mass is the harmonic mean over directions.", "The distance to the next band is the least at one k-point, among the states within 0.1 eV of the edge.", "Spin–orbit coupling on its heavy atoms can change the masses markedly.", "Values are capped at 50 mₑ. A heavier mass is only rough, and the interpolation's noise can make it far too light.", "Coordinates of k are in the reciprocal axes of the conventional cell.", "The remaining notes are on the crystal's structure and ground state.", "r²SCAN+rVV10 puts Cu's and Ag's filled d levels too high, so such a compound's gap is typically 0.6 to 1.1 eV too narrow, and can close.", "With spin–orbit coupling a gap in r²SCAN+rVV10 is usually too narrow, so it needn't be nearer the real one than the gap without."], "caution": "Some of these results are doubtful; see the notes after them.", "structure": {"cell": {"a": 8.757, "b": 10.457, "c": 11.288, "alpha": 91.37, "beta": 100.07, "gamma": 97.7}, "sites": [["Ag", "2i", 0.1626, 0.0615, 0.0572], ["Bi", "2i", 0.37, 0.8732, 0.8192], ["C", "2i", 0.0282, 0.737, 0.309], ["C", "2i", 0.0998, 0.6275, 0.3718], ["C", "2i", 0.1422, 0.521, 0.1854], ["C", "2i", 0.1566, 0.3477, 0.3923], ["C", "2i", 0.2459, 0.4592, 0.1138], ["C", "2i", 0.2782, 0.4635, 0.3867], ["C", "2i", 0.3577, 0.6728, 0.3028], ["C", "2i", 0.4375, 0.7441, 0.4198], ["N", "2i", 0.2195, 0.5713, 0.3116], ["H", "2i", 0.0083, 0.5472, 0.3763], ["H", "2i", 0.047, 0.2274, 0.6339], ["H", "2i", 0.0457, 0.2935, 0.7778], ["H", "2i", 0.0388, 0.4541, 0.1951], ["H", "2i", 0.056, 0.3717, 0.4284], ["H", "2i", 0.1141, 0.2959, 0.3053], ["H", "2i", 0.1031, 0.6046, 0.1401], ["H", "2i", 0.1147, 0.8187, 0.2972], ["H", "2i", 0.1594, 0.6579, 0.4633], ["H", "2i", 0.1762, 0.4291, 0.0252], ["H", "2i", 0.2117, 0.28, 0.4522], ["H", "2i", 0.2864, 0.373, 0.1537], ["H", "2i", 0.3138, 0.7397, 0.2366], ["H", "2i", 0.3237, 0.5075, 0.4767], ["H", "2i", 0.3469, 0.5257, 0.0987], ["H", "2i", 0.3758, 0.4356, 0.3485], ["H", "2i", 0.3627, 0.8033, 0.4577], ["H", "2i", 0.4398, 0.6216, 0.2649], ["H", "2i", 0.4827, 0.6803, 0.4883], ["H", "2i", 0.4629, 0.1901, 0.5994], ["I", "2i", 0.0943, 0.7989, 0.9662], ["I", "2i", 0.1616, 0.9453, 0.6103], ["I", "2i", 0.3186, 0.5907, 0.7462], ["I", "2i", 0.3419, 0.0684, 0.2922], ["I", "2i", 0.3941, 0.1716, 0.9208]], "relaxed_in": "r²SCAN+rVV10", "starting_structure": "a measured one from the Crystallography Open Database"}, "values": {"electron_mass_mₑ": 3.1, "electron_masses_by_direction_mₑ": {"at 16° from [101]": 1.5, "at 11° from [110]": 5.2, "at 14° from [1−1−1]": 8.1}, "electron_density_of_states_mass_mₑ": 4.8, "effective_density_of_conduction_states_at_300_K_per_cm3": 2.6e+20, "conduction_bottom_at": "zone-boundary point k = (0, 0, 0.5)", "distance_to_the_next_conduction_band_eV": 0.0, "hole_mass_mₑ": 3.7, "hole_masses_by_direction_mₑ": {"at 13° from a": 1.7, "at 13° from the normal to the ab plane": 4.8, "at 2° from the normal to the ac plane": "over 50"}, "hole_density_of_states_mass_mₑ": 4.0, "effective_density_of_valence_states_at_300_K_per_cm3": 2e+20, "valence_top_at": "zone-boundary point k = (0, 0.5, 0)", "distance_to_the_next_valence_band_eV": 0.02}, "ground_state": {"method": "r²SCAN+rVV10", "program": "dft", "energy_above_hull_meV_per_atom": 53, "magnetic_order": "none"}, "notes_on_the_results": {"notes": ["Holes, whose edge lies at the zone-boundary point k = (0, 0.5, 0): 1.71 mₑ at 13° from a, 4.77 at 13° from the normal to the ab plane and 53 at 2° from the normal to the ac plane, with a harmonic mean of 3.69. Their density-of-states mass, with all bands and valleys, is 4.04 mₑ. At the edge's own wavevector, the next band lies 0.19 eV lower. Among the states within 0.1 eV of the edge, that vertical distance falls to about 0.02 eV.", "The remaining notes are on the crystal's structure and ground state.", "The ground state's band edges weren't searched for again with spin–orbit coupling, so its gap with that may be too wide."], "on_the_method": {"known_error": "We have no test on bands as narrow as its electrons' and holes', whose masses depend strongly on the functional, and whose real carriers often hop as small polarons."}}, "run_times": {"this_property": ["r²SCAN+rVV10 single point with band energies, 5 runs (72 atoms, 12 k-points): from 35 s (bands at 31 k-points) to 3.0 min (bands at 320 k-points) on 16 vCPUs (AMD EPYC), summing to 11 min.", "BoltzTraP2, band interpolation and Boltzmann transport (72 atoms, 13 bands, 514 irreducible k-points): 4 s on 4 vCPUs (AMD EPYC).", "Together these used 2.8 vCPU-hours."]}}